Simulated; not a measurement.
{"formula": "MnTaS4", "space_group": "C2/m", "property": "orbital make-up of the electronic states", "method": {"name": "r²SCAN+rVV10, with Löwdin's projections of the states", "program": "our DFT code", "known_error": "In our tests on 61 crystals, our DFT code and VASP agreed within 0.05 eV on a centre and 1 point on a share nine times in ten, but another choice of orbitals often changes a share by 10 to 60% of itself, and typically moves a centre by 0.1 eV, or by 0.3 for an early metal's d and 0.7 for a metal's p."}, "notes": ["Our DFT code projects the states on free atoms' orbitals, made orthogonal by Löwdin's method, and our own script averages over energy, so counts and shares are approximate.", "A shell's centre is the mean energy of the middle 80% of its filled states, over all its element's atoms, and its marks are the means around their 10% and 90% points. Its count includes its share of the bonds, so a formally empty shell has one too.", "Energies are from the Fermi level, and states are counted down to −12 eV, or −17 for Ta 5d and S 3p. A shell may have gaps between its marks, so its centre is a mean and needn't be a level. Weight in a distant band can pull a mark far out, and the centre too.", "Densities of states are of both spins, and are converged to about 5%, except beside narrow peaks and in dips. Those at the Fermi level are averaged over about 0.1 eV, so beside a steep edge they take in its tail.", "The rest of the states lies in shells that aren't named, such as most elements' outer s, or in no orbital, as between the atoms. Most metals' empty p shells aren't projected on, so their neighbours' counts and shares take in part of that weight.", "These states are calculated without spin–orbit coupling, which would split Ta 5d.", "The remaining notes are on the crystal's structure and ground state.", "Without a U, r²SCAN+rVV10 can turn an insulating sulfide or selenide with moments into a metal, as r²SCAN did GaV₄S₈ in our tests, though most such metals had no gap in HSE06 either.", "r²SCAN+rVV10 can give a metal moments that are too large, or that the real one lacks, and can choose the wrong order."], "structure": {"cell": {"a": 12.972, "b": 3.45, "c": 5.933, "beta": 117.68}, "sites": [["Mn", "2a", 0, 0, 0], ["Ta", "2d", 0, 0.5, 0.5], ["S", "4i", 0.1234, 0, 0.4504], ["S", "4i", 0.3787, 0, 0.045]], "relaxed_in": "r²SCAN+rVV10", "starting_structure": "a calculated one from the Alexandria database"}, "values": {"filled_shells": {"Mn 3d": {"electrons_per_atom": 5.3, "centre_eV": -3.75, "lower_mark_eV": -5.3, "upper_mark_eV": -1.8}, "Ta 5d": {"electrons_per_atom": 3.6, "centre_eV": null, "lower_mark_eV": null, "upper_mark_eV": -1.4}, "S 3p": {"electrons_per_atom": 4.5, "centre_eV": -3.6, "lower_mark_eV": -5.7, "upper_mark_eV": -1.5}}, "states_at_the_fermi_level_per_eV_per_atom": 0.29, "mean_states_per_eV_per_atom_in_ranges_from_the_fermi_level": {"−1.5 to 0 eV": 0.27, "−0.3 to 0 eV": 0.31, "0 to 0.3 eV": 0.34, "0 to 1.5 eV": 0.5}, "shares_at_the_fermi_level_percent": {"S 3p": 41, "Ta 5d": 34, "Mn 3d": 19, "the rest": 6}, "states_at_the_fermi_level_per_eV_per_atom_of_its_element": {"Mn 3d": 0.33, "Ta 5d": 0.6, "S 3p": 0.18}}, "ground_state": {"method": "r²SCAN+rVV10", "program": "our DFT code", "energy_above_hull_meV_per_atom": 26, "magnetic_order": "ferromagnetic"}, "notes_on_the_results": {"notes": ["Part of Ta 5d lies far down, among the s bands, which pull its lower mark down to −11.3 eV, and can pull its centre too, which comes out at −4.65 eV, so neither is given as a value.", "Within 1.5 eV of the Fermi level the density of states, per eV and atom and averaged over about 0.1 eV, is highest (0.73) at +1.10 eV. Within 1.5 eV of the Fermi level it is lowest (0.15) at −0.60 eV."]}, "run_times": {"this_property": ["Our DFT code, r²SCAN+rVV10 single point with density of states (6 atoms, 847 k-points, 5,200-point k-mesh for the density of states, spin-polarised): 62 s on 16 vCPUs (AMD EPYC)."]}}